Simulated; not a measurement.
{"formula": "LiMg(SO4)F", "space_group": "P-1", "property": "electric field gradients and quadrupole couplings", "method": {"name": "r²SCAN", "program": "dft", "known_error": "In our tests on 74 crystals, 83 quadrupole couplings of various elements lay typically 10% from the measured ones, and within 25% four times in five, though small ones can be far off."}, "notes": ["The gradients are for atoms at rest. Vzz is the tensor's principal value of largest size. A coupling is the size of eQVzz/h, for the isotope's tabulated quadrupole moment Q (Stone, IAEA, INDC(NDS)-0833, 2021). A site's number counts its element's sites in the structure's order.", "The remaining notes are on the crystal's structure and ground state.", "The gap in r²SCAN is typically 20 to 30% too narrow, by our tests."], "caution": "Some of these results are doubtful; see the notes after them.", "structure": {"cell": {"a": 5.154, "b": 5.394, "c": 7.111, "alpha": 106.81, "beta": 107.69, "gamma": 97.52}, "sites": [["Li", "2i", 0.2632, 0.6335, 0.2786], ["Mg", "1a", 0, 0, 0], ["Mg", "1b", 0, 0, 0.5], ["S", "2i", 0.3285, 0.635, 0.749], ["O", "2i", 0.114, 0.6542, 0.8489], ["O", "2i", 0.2697, 0.7658, 0.5891], ["O", "2i", 0.3215, 0.3514, 0.6455], ["O", "2i", 0.3889, 0.2435, 0.0918], ["F", "2i", 0.1088, 0.9165, 0.2555]], "relaxed_in": "r²SCAN", "starting_structure": "a calculated one from the Alexandria database"}, "values": {"sites": {"Li": {"Vzz_1e21_V_per_m2": -0.115, "asymmetry": 0.98, "isotope": "7Li", "quadrupole_coupling_size_MHz": 0.112, "highest_NQR_line_MHz": 0.064}, "Mg1": {"Vzz_1e21_V_per_m2": -1.57, "asymmetry": 0.47, "Vzz_axis": "towards a neighbouring F", "isotope": "25Mg", "quadrupole_coupling_size_MHz": 7.57, "highest_NQR_line_MHz": 2.18}, "Mg2": {"Vzz_1e21_V_per_m2": -1.51, "asymmetry": 0.47, "Vzz_axis": "towards a neighbouring F", "isotope": "25Mg", "quadrupole_coupling_size_MHz": 7.26, "highest_NQR_line_MHz": 2.1}, "S": {"Vzz_1e21_V_per_m2": -0.59, "asymmetry": 0.76, "isotope": "33S", "quadrupole_coupling_size_MHz": 0.996, "highest_NQR_line_MHz": 0.543}, "O1": {"Vzz_1e21_V_per_m2": 14.0, "asymmetry": 0.15, "isotope": "17O", "quadrupole_coupling_size_MHz": 8.65, "highest_NQR_line_MHz": 2.58}, "O2": {"Vzz_1e21_V_per_m2": 14.0, "asymmetry": 0.12, "isotope": "17O", "quadrupole_coupling_size_MHz": 8.67, "highest_NQR_line_MHz": 2.59}, "O3": {"Vzz_1e21_V_per_m2": 14.0, "asymmetry": 0.17, "isotope": "17O", "quadrupole_coupling_size_MHz": 8.65, "highest_NQR_line_MHz": 2.58}, "O4": {"Vzz_1e21_V_per_m2": 13.8, "asymmetry": 0.07, "isotope": "17O", "quadrupole_coupling_size_MHz": 8.53, "highest_NQR_line_MHz": 2.56}, "F": {"Vzz_1e21_V_per_m2": -4.23, "asymmetry": 0.74}}}, "ground_state": {"method": "r²SCAN", "program": "dft", "energy_above_hull_meV_per_atom": 2, "magnetic_order": "none"}, "notes_on_the_results": {"notes": ["Where the asymmetry is near 1, Vzz's sign and axis say little."]}, "run_times": {"this_property": ["r²SCAN single point with electric field gradients (16 atoms, 245 k-points): 6 s on 16 vCPUs (AMD EPYC)."]}}